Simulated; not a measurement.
{"formula": "YPuCl6", "space_group": "C2", "property": "magnetic ordering temperature, exchange couplings and magnons", "method": {"name": "r²SCAN+rVV10 fit to collinear orders' energies, with a classical Monte Carlo", "program": "The DFT code and UppASD 6.0.2", "known_error": "Our tests had too few crystals with such spins to give its error."}, "notes": ["These values belong to the calculated collinear order, which may well not be the real one, and another order would have others.", "The couplings are from the energies of collinear orders, with the relaxed crystal held. 16 runs were made, in cells of up to 32 atoms. The k-meshes have 10 to 24 points.", "The Curie–Weiss temperature is much rougher than an ordering temperature, and can have the wrong sign where couplings compete.", "With the same couplings, quantum spins S would have mean-field and Curie–Weiss temperatures (S + 1)/S times as large as these classical ones.", "The remaining notes are on the crystal's structure and ground state.", "A partly filled 5f shell has several states in r²SCAN, and a calculation can end in one that is up to 0.1 eV per atom above the lowest, with another gap and another ranking of the magnetic orders.", "r²SCAN puts the filled 5f levels of plutonium too high and the empty ones too low, so the real gap may be much wider than r²SCAN's, as it was by 1.5 to 2 eV in our tests of three dioxides.", "With spin–orbit coupling a gap in r²SCAN+rVV10 is usually too narrow, so it needn't be nearer the real one than the gap without.", "r²SCAN+rVV10 can choose the wrong magnetic order, or give one to a crystal that really has none."], "caution": "The crystal's structure or ground state is in some doubt; see the notes after the results.", "values": {"curie_temperature_K": null}, "structure": {"cell": {"a": 6.978, "b": 12.178, "c": 6.255, "beta": 111.86}, "sites": [["Y", "2a", 0, 0, 0], ["Pu", "2a", 0, 0.3317, 0], ["Cl", "4c", 0.2207, 0.1604, 0.2575], ["Cl", "4c", 0.2377, 0.9927, 0.7564], ["Cl", "4c", 0.2482, 0.3446, 0.7524]], "relaxed_in": "r²SCAN+rVV10", "starting_structure": "a calculated one from the Open Quantum Materials Database"}, "ground_state": {"method": "r²SCAN+rVV10", "program": "dft", "energy_above_hull_meV_per_atom": 66, "magnetic_order": "ferromagnetic", "kind_of_order_is_decided_in_this_method": false}, "notes_on_the_results": {"notes": ["Because of the f moments of Pu, none of the figures below is given as a value.", "They are fitted to E = −Σ J e·e over pairs of unit vectors, so a positive J favours parallel spins. There are 5 couplings, out to 8.5 Å, which take in those of longer bonds. Of the couplings, 1 is too small to tell from none, and taken as none. The fit misses the energies by 0.00 meV per spin, where those energies span 0.18 meV per spin. The spins are Pu 5.0 μB, by the orders' net moments. Spin–orbit coupling is left out, and the functional describes the f moments of Pu badly, so what follows may be far from the truth.", "The chief couplings in meV, each with the first atom's number of such neighbours: Pu–Pu +0.05 (2 at 6.26 Å), +0.03 (2 at 6.98 Å), −0.01 (2 at 7.44 Å), +0.01 (4 at 8.49 Å).", "All of one atom's couplings add up to: Pu +0.18 meV.", "In the model this order is stable against every small turn, so no spiral, canting or other order lies lower.", "In a classical Monte Carlo (UppASD) it orders at 0.50 K, against 0.71 K in mean field. The Curie–Weiss temperature is +0.71 K for these classical spins.", "Magnons, by UppASD's linear spin-wave theory without anisotropy: their band is 0.15 meV wide, and the stiffness D of ħω = Dq² is 0.52 meV Å², the geometric mean of three principal values that run from 0.36 to 1.1. That is an exchange stiffness A of 0.00 pJ/m.", "The remaining notes are on the crystal's structure and ground state.", "The ground state's moments on plutonium are the spins alone, without the orbital moments that spin–orbit coupling brings. The real moments on plutonium, and their order, may be quite different, or they may vanish.", "The magnetic order is undecided, since the lowest states are too close to rank with confidence."]}, "run_times": {"this_property": ["r²SCAN+rVV10 single point, 14 runs (spin-polarised): from 23 s (16 atoms, 24 k-points) to 14 min (32 atoms, 12 k-points) on 16 vCPUs, summing to 57 min.", "r²SCAN+rVV10 single point, 2 runs (16 atoms, 18 k-points, spin-polarised): 3.2 to 4.1 min each on 4 vCPUs (Intel Xeon).", "UppASD, classical Heisenberg Monte Carlo temperature scan with the model's ground state and spin waves (1 spin and 5 couplings per cell, supercells of some thousands of spins): 23 s on 16 vCPUs (AMD EPYC).", "Together these used 16 vCPU-hours."]}}